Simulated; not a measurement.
{"formula": "Ni8GeSi7", "space_group": "P-1", "property": "vacancy", "of": {"defect": "Ge vacancy", "charge": 0}, "method": {"name": "r²SCAN supercell, relaxed in a fixed cell", "program": "dft", "known_error": "In 25 pure metals the vacancy's energy was 0.3 eV from the measured one on average and up to 1.1 eV off; no alloy or metallic compound was checked, and of magnetic compounds only two oxides, whose O vacancies were 0.3 and 0.9 eV too high."}, "notes": ["It is in a supercell of 64 atoms that repeats every 8.7 Å."], "caution": "Some of these results are doubtful; see the notes after them.", "values": {"formation_energy_with_its_atom_put_in_its_element_eV": 1.26, "the_same_with_no_atom_moved_eV": 1.58, "element_as": "Ge (space group Fd-3m)", "change_of_net_moment_muB": 0.0}, "structure": {"cell": {"a": 7.595, "b": 7.601, "c": 8.454, "alpha": 114.23, "beta": 114.23, "gamma": 94.96}, "sites": [["Ni", "2i", 0.0291, 0.3311, 0.3689], ["Ni", "2i", 0.0925, 0.2785, 0.8823], ["Ni", "2i", 0.164, 0.9787, 0.6308], ["Ni", "2i", 0.2211, 0.9097, 0.1235], ["Ni", "2i", 0.2841, 0.593, 0.8788], ["Ni", "2i", 0.343, 0.5288, 0.375], ["Ni", "2i", 0.4124, 0.2215, 0.1267], ["Ni", "2i", 0.4712, 0.161, 0.625], ["Ge", "2i", 0.0529, 0.6401, 0.3746], ["Si", "2i", 0.1126, 0.1919, 0.1249], ["Si", "2i", 0.1389, 0.0536, 0.3737], ["Si", "2i", 0.1954, 0.611, 0.1238], ["Si", "2i", 0.3077, 0.8912, 0.8758], ["Si", "2i", 0.3594, 0.4432, 0.6238], ["Si", "2i", 0.3886, 0.3074, 0.8754], ["Si", "2i", 0.447, 0.8625, 0.6262]], "relaxed_in": "r²SCAN", "starting_structure": "an ordered model of a disordered alloy, made by putting other elements into a structure from the Materials Project or the Crystallography Open Database and relaxing it with the learned potential PET-OMat"}, "ground_state": {"method": "r²SCAN", "program": "dft", "energy_above_hull_meV_per_atom": 12, "magnetic_order": "none"}, "notes_on_the_results": {"notes": ["Relaxing moves the nearest atoms: 6 Ni by under 0.01 Å on average; 2 Si by 0.14 Å inwards on average.", "A learned potential (PET-OMat) gave DFT its first guess, and found no other low minimum by pushing the atoms around this vacancy.", "The crystal lies above a mixture that has elemental Ge, so Ge's chemical potential in it may be above the element's, which would raise the energy by as much."]}, "run_times": {"this_property": ["The learned potential PET-OMat, relaxations of a supercell with a vacancy (63 atoms, 1 defect position): 26 s on 16 vCPUs (Intel Xeon).", "r²SCAN relaxation in a fixed cell, 2 runs (3×3×3 k-mesh, 4 steps): 83 s (63 atoms) and 83 s (64 atoms) on 16 vCPUs (AMD EPYC).", "r²SCAN single point, 6 runs: from 19 s (32 atoms, 54 k-points) to 7.2 min (63 atoms, 200 k-points) on 16 vCPUs (AMD EPYC), summing to 15 min.", "Together these used 4.9 vCPU-hours.", "Its runs, timed or not, include those on the perfect crystal, but not any shared ones behind its element's energy."]}}